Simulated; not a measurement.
{"formula": "MnAu2Zn2", "space_group": "C2/m", "property": "Bader charges", "method": {"name": "r²SCAN, with Bader's analysis of the density", "program": "our DFT code", "known_error": "In our tests on over 100 crystals, our DFT code's and VASP's mean charges of an element differed by 0.01 e in the median, and by about 0.3 e at most, in perchlorates, where our DFT code's match a calculation with all the electrons."}, "notes": ["A Bader charge is not an oxidation state: in a salt it's usually smaller, and in an alloy it also counts how the atoms share the space.", "Our own script averages the atoms' charges, and gives any maximum of the density on a bond between two like atoms of a non-metal or metalloid to those atoms.", "Electrons between the atoms, as in an electride, count as an atom's unless the density has a maximum there.", "The values leave out spin–orbit coupling.", "The remaining notes are on the crystal's structure and ground state.", "r²SCAN can give a metal moments that are too large, or that the real one lacks, and can choose the wrong order."], "values": {"mean_charges_e": {"Mn": 0.87, "Au": -0.81, "Zn": 0.38}, "mean_basin_volumes_Å3": {"Mn": 11.8, "Au": 20.6, "Zn": 12.6}}, "structure": {"cell": {"a": 9.061, "b": 3.875, "c": 6.163, "beta": 133.81}, "sites": [["Mn", "2a", 0, 0, 0], ["Au", "4i", 0.2124, 0, 0.6336], ["Zn", "4i", 0.4132, 0, 0.2169]], "relaxed_in": "r²SCAN", "starting_structure": "a calculated one from the Alexandria database"}, "ground_state": {"method": "r²SCAN", "program": "our DFT code", "energy_above_hull_meV_per_atom": 22, "magnetic_order": "antiferromagnetic"}, "run_times": {"this_property": ["Our DFT code, r²SCAN single point with Bader charges (10 atoms, 648 k-points, spin-polarised): 36 s on 16 vCPUs (AMD EPYC)."]}}